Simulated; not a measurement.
{"material": "amorphous Sc₂O₃", "defect": "interstitial O", "method": "These results are calculated by density functional theory, in the hybrid HSE06 unless a key names another functional. The film is modelled by 6 periodic cells, with no surface, which were chosen from 11 for a low energy and a wide gap. First the learned potential PET-MAD-S 1.6 quenched them from the melt at about 300 K/ps, with springs to keep hot anions from pairing. r²SCAN then aged each by keeping whichever of over 100 local disturbances lowered it, and r²SCAN+rVV10 relaxed it to zero stress. Plain r²SCAN then relaxed its atoms once more. Each site is a random hollow of a cell. The film only relaxes about the defect, and isn't melted or annealed with it. The search can move the defect by a bond or more, and to another place at each charge. Our plane-wave PAW DFT code relaxed each charge at fixed volume and spin, first in r²SCAN (500 eV) from distorted starts and from the neighbouring charges' structures, and then in HSE06 (450 eV) from the best of those, at Γ. Spin–orbit coupling and zero-point motion are left out. Charged cells have Kumagai and Oba's correction, and vertical levels that of Gake et al., both in our own code, with the film's dielectric constants from perturbation theory in r²SCAN, at Γ in one to three of its cells.", "known_error": "In our tests, mostly on vacancies, H and main-group guests in oxides and nitrides, a site's thermodynamic level in HSE06 moved by 0.05 eV in VASP at the same structures (root mean square), by 0.2 in a cell four times as large, and by 0.2 with 60% more starts, which moved a mean of six sites by 0.1. Most hardly moved, and a few by 1 eV or more. Those starts moved HSE06's vertical levels by 0.4 eV, and formation energies in both HSE06 and r²SCAN by 0.2, apart from two sites in Si₃N₄. Where we compared them, HSE06's gaps of such cells lay from about 1.5 eV under measured ones (SiO₂ and AlN) to about 1 over (Nb₂O₅), so whether a level near an edge is in a real film's gap isn't settled.", "check_against_measurements": "In HSE06, eleven vertical levels in amorphous oxides were 0.9 eV from measured absorption, photoemission and detrapping energies (root mean square), which misses our bar of 0.6, though an absorption also has the attraction that these leave out. The error in a change was 1.2 eV, against 2.1 for predicting none. HSE06's thermodynamic levels in two silicate glasses failed against redox potentials in melts: under 80% of pairs were in order, and changes were worse than predicting none. A melt compensates each charge and these cells don't, and the errors follow the defect's charge, by about 1 eV for each unit.", "definitions": "A level is the Fermi level at which two relaxed charges are equal in energy, whatever barrier lies between them. A vertical level keeps the atoms of its first charge, and has no attraction between electron and hole. Each method's edges are its own highest filled and lowest empty levels of the same cell with nothing added. They can be tail states, and they and the film's own traps can lie on the miscoordinated atoms that a fast quench leaves. U is the level at which a charge gains an electron less that at which it loses one. It is given only at sites where every carrier is on or beside the defect, so its mean needn't be the difference of the mean levels. A carrier counts as spread if under about half of it lies in a sphere of 15 atoms' volume. So small a cell can't hold a shallow, hydrogen-like state. A state with no unpaired electron is spin-restricted. Each method has its own state of each charge, which is the lowest that it found, except that one with a spread carrier has to be 0.7 eV lower to count, and one with a carrier trapped elsewhere 0.5 eV. Charges that weren't tried can be lower, as the film itself can trap further carriers. A bond is any contact within 0.45 Å of the covalent radii's sum that no third atom bridges at over 80°. Formation energies have the Fermi level at the method's own valence edge, and exchange atoms with O₂ molecules. They leave out what the glass itself gained, where undoing the defect shows a gain.", "charges_tried": ["+1", "0", "−1", "−2"], "sites": 6, "levels": [{"charges": "+1/0", "above_valence_edge_in_hse06_ev": {"mean": 0.89, "standard_deviation": 0.22, "sites": 6}, "below_conduction_edge_in_hse06_ev": {"mean": 4.6, "standard_deviation": 0.24, "sites": 6}, "above_valence_edge_by_site_in_hse06_ev": [0.58, 1.24, 0.81, 0.77, 0.96, 0.97], "above_valence_edge_in_r2scan_ev": {"mean": 0.16, "standard_deviation": 0.17, "sites": 6}}, {"charges": "0/−1", "above_valence_edge_in_hse06_ev": {"mean": 2.37, "standard_deviation": 0.25, "sites": 6}, "below_conduction_edge_in_hse06_ev": {"mean": 3.11, "standard_deviation": 0.2, "sites": 6}, "above_valence_edge_by_site_in_hse06_ev": [2.82, 2.4, 2.06, 2.26, 2.33, 2.34], "above_valence_edge_in_r2scan_ev": {"mean": 1.35, "standard_deviation": 0.31, "sites": 6}}, {"charges": "−1/−2", "above_valence_edge_in_hse06_ev": {"mean": 1.42, "standard_deviation": 0.23, "sites": 6}, "below_conduction_edge_in_hse06_ev": {"mean": 4.06, "standard_deviation": 0.15, "sites": 6}, "above_valence_edge_by_site_in_hse06_ev": [1.77, 1.64, 1.3, 1.26, 1.23, 1.33], "above_valence_edge_in_r2scan_ev": {"mean": 0.72, "standard_deviation": 0.18, "sites": 6}}, {"charges": "0/−2", "above_valence_edge_in_hse06_ev": {"mean": 1.9, "standard_deviation": 0.23, "sites": 6}, "below_conduction_edge_in_hse06_ev": {"mean": 3.59, "standard_deviation": 0.16, "sites": 6}, "above_valence_edge_by_site_in_hse06_ev": [2.3, 2.02, 1.68, 1.76, 1.78, 1.84], "above_valence_edge_in_r2scan_ev": {"mean": 1.03, "standard_deviation": 0.23, "sites": 6}}], "vertical_levels": [{"from_charge": "+1", "to_charge": "0", "above_valence_edge_in_hse06_ev": {"mean": 2.79, "standard_deviation": 0.29, "sites": 6}, "below_conduction_edge_in_hse06_ev": {"mean": 2.69, "standard_deviation": 0.25, "sites": 6}, "above_valence_edge_by_site_in_hse06_ev": [3.12, 3.11, 2.83, 2.4, 2.61, 2.68]}, {"from_charge": "0", "to_charge": "+1", "above_valence_edge_in_hse06_ev": {"mean": -0.39, "sites": 1}, "below_conduction_edge_in_hse06_ev": {"mean": 5.71, "sites": 1}, "above_valence_edge_by_site_in_hse06_ev": [null, null, null, null, -0.39, null], "notes_on_hse06": ["At 5 of the 6 sites there is no value, as a carrier lay away from the defect, the orbital nearest the gap wasn't the defect's, the changed state wasn't found on it, or a calculation failed. The mean leaves such sites out.", "At 1 of the 6 sites it lies within the valence band."]}, {"from_charge": "0", "to_charge": "−1", "above_valence_edge_in_hse06_ev": {"mean": 5.76, "sites": 1}, "below_conduction_edge_in_hse06_ev": {"mean": -0.25, "sites": 1}, "above_valence_edge_by_site_in_hse06_ev": [null, null, null, null, null, 5.76], "notes_on_hse06": ["At 5 of the 6 sites there is no value, as a carrier lay away from the defect, the orbital nearest the gap wasn't the defect's, the changed state wasn't found on it, or a calculation failed. The mean leaves such sites out.", "At 1 of the 6 sites it lies within the conduction band."]}, {"from_charge": "−1", "to_charge": "0", "above_valence_edge_in_hse06_ev": {"mean": 0.0, "sites": 1}, "below_conduction_edge_in_hse06_ev": {"mean": 5.59, "sites": 1}, "above_valence_edge_by_site_in_hse06_ev": [0.0, null, null, null, null, null], "notes_on_hse06": ["At 5 of the 6 sites there is no value, as a carrier lay away from the defect, the orbital nearest the gap wasn't the defect's, the changed state wasn't found on it, or a calculation failed. The mean leaves such sites out."]}, {"from_charge": "−1", "to_charge": "−2", "above_valence_edge_in_hse06_ev": {"mean": 3.4, "standard_deviation": 0.48, "sites": 6}, "below_conduction_edge_in_hse06_ev": {"mean": 2.08, "standard_deviation": 0.37, "sites": 6}, "above_valence_edge_by_site_in_hse06_ev": [4.11, 3.89, 2.88, 3.19, 3.11, 3.23]}, {"from_charge": "−2", "to_charge": "−1", "above_valence_edge_in_hse06_ev": {"mean": 0.16, "standard_deviation": 0.13, "sites": 4}, "below_conduction_edge_in_hse06_ev": {"mean": 5.36, "standard_deviation": 0.04, "sites": 4}, "above_valence_edge_by_site_in_hse06_ev": [0.2, 0.33, null, 0.11, 0.01, null], "notes_on_hse06": ["At 2 of the 6 sites there is no value, as a carrier lay away from the defect, the orbital nearest the gap wasn't the defect's, the changed state wasn't found on it, or a calculation failed. The mean leaves such sites out."]}], "u_by_charge_in_hse06_ev": {"0": {"mean": 1.48, "standard_deviation": 0.39, "sites": 6}, "−1": {"mean": -0.95, "standard_deviation": 0.15, "sites": 6}}, "states_in_hse06": [{"charge": "+1", "sites_by_where_its_carriers_lie": {"on or beside the defect": 6}, "sites_where_it_is_the_lowest_of_the_charges_tried_somewhere_in_the_gap": 6, "sites_by_unpaired_electrons": {"1": 6}, "sites_by_element_with_most_spin": {"O": 6}, "sites_with_a_new_bond_between_anions": {"O–O": 6}, "formation_energy_in_hse06_ev": {"mean": -0.36, "standard_deviation": 0.33, "sites": 6}, "formation_energy_in_r2scan_ev": {"mean": 0.19, "standard_deviation": 0.34, "sites": 6}}, {"charge": "0", "sites_by_where_its_carriers_lie": {"on or beside the defect": 6}, "sites_where_it_is_the_lowest_of_the_charges_tried_somewhere_in_the_gap": 6, "sites_by_unpaired_electrons": {"0": 6}, "sites_with_a_new_bond_between_anions": {"O–O": 6}, "formation_energy_in_hse06_ev": {"mean": 0.53, "standard_deviation": 0.24, "sites": 6}, "formation_energy_in_r2scan_ev": {"mean": 0.35, "standard_deviation": 0.26, "sites": 6}}, {"charge": "−1", "sites_by_where_its_carriers_lie": {"on or beside the defect": 6}, "sites_where_it_is_the_lowest_of_the_charges_tried_somewhere_in_the_gap": 0, "sites_by_unpaired_electrons": {"1": 6}, "sites_by_element_with_most_spin": {"O": 6}, "formation_energy_in_hse06_ev": {"mean": 2.9, "standard_deviation": 0.24, "sites": 6}, "formation_energy_in_r2scan_ev": {"mean": 1.69, "standard_deviation": 0.31, "sites": 6}}, {"charge": "−2", "sites_where_it_is_the_lowest_of_the_charges_tried_somewhere_in_the_gap": 6, "sites_by_unpaired_electrons": {"0": 6}, "formation_energy_in_hse06_ev": {"mean": 4.32, "standard_deviation": 0.39, "sites": 6}, "formation_energy_in_r2scan_ev": {"mean": 2.41, "standard_deviation": 0.44, "sites": 6}}], "film": {"cells": 6, "atoms_in_a_cell": {"O": 63, "Sc": 42}, "atoms_of_all_its_cells_by_number_of_bonds_in_r2scan": {"O": {"3": 54, "4": 289, "5": 35}, "Sc": {"5": 50, "6": 171, "7": 31}}, "density_in_r2scan_rvv10_g_per_cm3": 3.82, "static_dielectric_constant_in_r2scan": 20.23, "electronic_dielectric_constant_in_r2scan": 4.37, "gap_in_hse06_ev": 5.48, "gap_in_r2scan_ev": 4.2, "cells_found_to_trap_one_hole_stably_with_nothing_added_in_hse06": "6 of 6", "level_of_that_hole_above_valence_edge_in_hse06_ev": {"mean": 0.9, "standard_deviation": 0.07, "sites": 6}, "cells_found_to_trap_one_electron_stably_with_nothing_added_in_hse06": "6 of 6", "level_of_that_electron_above_valence_edge_in_hse06_ev": {"mean": 4.99, "standard_deviation": 0.14, "sites": 6}}, "run_times": ["a batch of r²SCAN relaxations in our DFT code, 196 runs (105 to 106 atoms): 13 to 851 s each on 16 vCPUs (AMD EPYC, Intel Xeon).", "a batch of HSE06 relaxations in our DFT code, 53 runs (2 to 106 atoms): 22 to 846 s each on 16 vCPUs (AMD EPYC, Intel Xeon).", "a batch of HSE06 single points in our DFT code, 6 runs (106 atoms): 77 to 257 s each on 16 vCPUs (AMD EPYC)."]}